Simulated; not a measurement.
{"formula": "Sn3S4", "space_group": "C2/m", "property": "refractive index and optical absorption", "method": {"name": "r²SCAN+rVV10 by independent particles, moved to HSE06's gap, without excitons, local fields, phonons or spin–orbit coupling", "program": "dft", "known_error": "In our tests on 54 crystals with direct gaps over 1.2 eV, it missed the refractive index measured below the gap by 3% on average, while Abbe numbers were about a quarter too high, and absorption near the edge was often only half the measured."}, "notes": ["Local fields would lower the index and the absorption most for light polarised perpendicular to its layers. In our tests on four layered semiconductors, that index less the one within the layers was 0.2 to 0.6 too high, so a large birefringence may be half the real one, and a small one many times too small or of the wrong sign.", "Coordinates of k are in the reciprocal axes of the conventional cell."], "caution": "The crystal's structure or ground state is in some doubt; see the notes after the results.", "structure": {"cell": {"a": 15.052, "b": 3.766, "c": 6.293, "beta": 108.37}, "sites": [["Sn", "2a", 0, 0, 0], ["Sn", "4i", 0.2588, 0, 0.2745], ["S", "4i", 0.1462, 0, 0.8425], ["S", "4i", 0.4189, 0, 0.7339]], "relaxed_in": "r²SCAN+rVV10", "starting_structure": "a calculated one from the Alexandria database"}, "values": {"refractive_index_at_long_wavelengths": 3.54, "electronic_permittivity": 12.6, "refractive_index_at_589_nm": 3.86, "refractive_index_at_589_nm_by_polarisation": {"at 29° from c": 3.32, "along b": 3.68, "at 47° from a": 4.55}, "birefringence_at_long_wavelengths": 0.236, "birefringence_at_589_nm": 1.228, "abbe_number": null, "onset_of_direct_absorption_at_1_per_μm_eV": 0.75, "onset_above_band_gap_eV": 0.01, "onset_of_direct_absorption_at_10_per_μm_eV": 1.59, "direct_absorption_at_589_nm_per_μm": 25, "efficiency_of_an_ideal_solar_cell_0.5_μm_thick_by_direct_absorption_percent": 23.9}, "ground_state": {"method": "r²SCAN+rVV10", "program": "dft", "energy_above_hull_meV_per_atom": 90, "magnetic_order": "none"}, "notes_on_the_results": {"notes": ["Every transition is moved up by 0.28 eV, which makes the least direct gap 0.74 eV, as in HSE06. That is also its band gap.", "The transition across r²SCAN+rVV10's least direct gap, at the zone-boundary point k = (1, 0, −0.5), is allowed: its Kane energy 2|p|²/m is 1.85 eV, as a mean over polarisations.", "Some polarisation reaches 1 per μm at 0.74 eV, and at 1.35 eV all of them do, a spread of 0.61 eV. The first polarisation lies at 7° from c and the last at 32° from a, 83° apart.", "Up to 8 eV, the mean ε₂, smoothed, has peaks of 9.2 at 2.2 eV and 14 at 3.9 eV.", "Light of 589 nm lies above the direct gap, so the index there is the real part of a complex one, which we haven't tested and which can change fast with the wavelength. The mean index doesn't rise from 656 nm to 486, where it is 3.94 and 3.43, so it has no Abbe number.", "Sunlight (AM1.5G) offers 58.2 mA/cm² above the band gap of 0.74 eV, of which a film 500 nm thick on a mirror, with no reflection at its front, absorbs 56.1. With only the radiative loss of a perfect absorber with that gap, a film's efficiency would be 23.9%.", "The onsets share the error of HSE06's gap. In our tests on 27 semiconductors to which it gave under 1 eV, HSE06 missed the measured gap by 0.2 eV on average.", "The remaining notes are on the crystal's structure and ground state.", "In r²SCAN+rVV10, a gap as narrow as this crystal's is often half the real one, or less."]}, "run_times": {"this_property": ["HSE06 single point with band energies (7 atoms, 135 k-points, bands at 9 k-points): 32 s on 16 vCPUs (AMD EPYC).", "r²SCAN+rVV10 single point with independent-particle optics, 2 runs (7 atoms, 200 k-points): 20 s (1 k-point for the optics, 10 empty bands) and 4.8 min (32 empty bands) on 4 vCPUs (AMD EPYC).", "Together these used 29 vCPU-minutes."]}}